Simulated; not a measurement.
{"formula": "Y12ScC7", "space_group": "R-3", "property": "Bader charges", "method": {"name": "r²SCAN, with Bader's analysis of the density", "program": "our DFT code", "known_error": "In our tests on over 100 crystals, our DFT code's and VASP's mean charges of an element differed by 0.01 e in the median, and by about 0.3 e at most, in perchlorates, where our DFT code's match a calculation with all the electrons."}, "notes": ["Sites are numbered by element in the order of the structure's list, and are given only where an element's atoms differ by 0.05 e or more.", "A Bader charge is not an oxidation state: in a salt it's usually smaller, and in an alloy it also counts how the atoms share the space.", "Our own script averages the atoms' charges, and gives any maximum of the density on a bond between two like atoms of a non-metal or metalloid to those atoms.", "Electrons between the atoms, as in an electride, count as an atom's unless the density has a maximum there."], "caution": "The crystal's structure or ground state is in some doubt; see the notes after the results.", "structure": {"cell": {"a": 13.069, "c": 8.795}, "sites": [["Y", "18f", 0.0331, 0.4453, 0.6581], ["Y", "18f", 0.0494, 0.884, 0.3223], ["Sc", "3a", 0, 0, 0], ["C", "3b", 0, 0, 0.5], ["C", "18f", 0.0534, 0.8723, 0.8341]], "relaxed_in": "r²SCAN", "starting_structure": "a calculated one from the Alexandria database"}, "values": {"mean_charges_e": {"Y": 1.21, "Sc": 1.75, "C": -2.33}, "charges_of_unlike_sites_e": {"Y1": 0.93, "Y2": 1.5}, "mean_basin_volumes_Å3": {"Y": 22.9, "Sc": 10.7, "C": 21.2}}, "ground_state": {"method": "r²SCAN", "program": "our DFT code", "energy_above_hull_meV_per_atom": 69, "magnetic_order": "ferromagnetic", "kind_of_order_is_decided_in_this_method": false}, "notes_on_the_results": {"notes": ["The remaining notes are on the crystal's structure and ground state.", "The magnetic order is undecided, since the lowest states are too close to rank with confidence. DFT often gives a metal weak moments that the real one lacks, so this one's may not be real."]}, "run_times": {"this_property": ["Our DFT code, r²SCAN single point with Bader charges (20 atoms, 6×6×6 k-mesh, spin-polarised): 80 s on 16 vCPUs (Intel Xeon)."]}}